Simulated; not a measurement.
{"formula": "KPd(SO4)2", "space_group": "C2/m", "property": "Bader charges", "method": {"name": "r²SCAN, with Bader's analysis of the density", "program": "our DFT code", "known_error": "In our tests on over 100 crystals, our DFT code's and VASP's mean charges of an element differed by 0.01 e in the median, and by about 0.3 e at most, in perchlorates, where our DFT code's match a calculation with all the electrons."}, "notes": ["Sites are numbered by element in the order of the structure's list, and are given only where an element's atoms differ by 0.05 e or more.", "A Bader charge is not an oxidation state: in a salt it's usually smaller, and in an alloy it also counts how the atoms share the space.", "Our own script averages the atoms' charges, and gives any maximum of the density on a bond between two like atoms of a non-metal or metalloid to those atoms.", "The remaining notes are on the crystal's structure and ground state.", "r²SCAN can choose the wrong magnetic order, or give one to a crystal that really has none."], "caution": "The crystal's structure or ground state is in some doubt; see the notes after the results.", "values": {"mean_charges_e": {"K": 0.91, "Pd": 1.48, "S": 4.05, "O": -1.31}, "charges_of_unlike_sites_e": {"O1": -1.35, "O2": -1.38, "O3": -1.26}, "mean_basin_volumes_Å3": {"K": 20.3, "Pd": 12.4, "S": 3.7, "O": 15.4}}, "structure": {"cell": {"a": 8.341, "b": 5.15, "c": 7.918, "beta": 93}, "sites": [["K", "2a", 0, 0, 0], ["Pd", "2c", 0, 0, 0.5], ["S", "4i", 0.378, 0, 0.6973], ["O", "4i", 0.2655, 0, 0.5508], ["O", "4i", 0.3118, 0, 0.8628], ["O", "8j", 0.0134, 0.2638, 0.3099]], "relaxed_in": "r²SCAN", "starting_structure": "a calculated one from the Alexandria database"}, "ground_state": {"method": "r²SCAN", "program": "our DFT code", "energy_above_hull_meV_per_atom": 0, "magnetic_order": "antiferromagnetic"}, "notes_on_the_results": {"notes": ["The basins leave out 4% of the cell, where the density is under 0.001 electrons per bohr³.", "The remaining notes are on the crystal's structure and ground state.", "Without a U, the gap in r²SCAN of a compound with moments on an open d shell can be several times too narrow."]}, "run_times": {"this_property": ["Our DFT code, r²SCAN single point with Bader charges (24 atoms, 128 k-points, spin-polarised): 39 s on 16 vCPUs (Intel Xeon)."]}}